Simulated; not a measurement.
{"fragment": "H", "formula": "H", "covered_by": "H*, 24 in the cell, or 17.2 a nm²", "face": "Al₃Ta(110)", "about": "Part of a network of reactions for the thermal atomic layer deposition of Al3Ta on itself. The slab was cut from the crystal at rev-vdW-DF2's lattice (a = 3.846, c = 8.550 Å), and is 8.1 Å thick, with its lowest 57% of atoms held and Al outermost. In rev-vdW-DF2 it had the lowest surface energy of 23 endings of 9 low-index faces that aren't polar, each in its smallest cell, at chemical potentials midway between those of the film's equilibria with its two neighbouring solids. In rev-vdW-DF2's tests of this slab with Cl, CO and an adatom, a finer k-mesh than the energies' moved an energy of adsorption by up to 0.01 eV (0.7%), a wider cell (where the site was the same) by 0.01 eV (0.6%), and more held layers by 0.04 eV (2.3%), where the percentages are of those energies' mean size.", "method": "Plane-wave PAW DFT in our DFT code. rev-vdW-DF2 made the structures and vibrations, from starts that learned potentials proposed, and r²SCAN+rVV10, optB88-vdW and RPBE are single points on those structures. optB88-vdW is close kin to rev-vdW-DF2, so their agreement shows little. RPBE has no dispersion, so it binds large fragments too weakly, to the slab and to each other. A star marks what is adsorbed. Energies are electronic, with no zero-point energy unless they say so. PET-MAD ran with D3 dispersion. The slab is Al66Ta18, with its lowest 48 atoms held, in a cell of 1.40 nm² by 25 Å, with a dipole correction. Its k-mesh is 2×2 shifted for structures and 3×3 for energies, which are extrapolated from a Gaussian smearing of 0.2 eV. Each energy had a search for lower electronic states. rev-vdW-DF2's also tested for a magnet, and the other methods have spin only where it found one. In a bond or a structure the slab's atoms are marked (s) and the layer's (l), and z is from the slab's highest atom under the layer alone. Atoms count as bonded within 1.22 times the sum of their covalent radii plus 0.1 Å, and hollows of different stacking aren't told apart. Wavenumbers are with the slab held still, so by the reduced mass the stretch of a bond to one of its atoms is too low, by up to about half where that atom is much the lighter. The layer is held still too, so the stretch of a heavy atom's bond to one of its light atoms can be several times too low. The layer's copies are spectators, and whatever the equation names is added to them. Every structure has that same count, which stay whole on the slab but are arranged anew, and its energy is taken against the layer alone, as its own search arranged it, which needn't be the lowest way. What is added can squeeze the spectators into the rest of a small cell, which can cost more than on a wide face at this coverage. Only a metal atom that is added, bare or in a complex, may bond to spectators, and not if one of its ligands is their like. Any other bond to one counts as another species, and so as another step. Whether such a layer would form, or last at a process's temperature, isn't tested here.", "the_layer_alone_in_rev-vdW-DF2": {"copies_by_their_bonds": {"H to 2 Al": 11, "H to 1 Al and 1 Ta": 6, "H to 1 Al": 3, "H to 2 Al and 1 Ta": 2, "H to 1 Ta": 2}, "copies_under_a_slab_atom": 1, "it_rebuilds_the_face": "It moves atoms of the slab by up to about 1.6 Å."}, "known_errors": ["Against 9 binding energies of H, O and small molecules on Ru, Rh and Ir, derived from measurements, the mean absolute error was 0.33 eV (29% of the mean size) in rev-vdW-DF2, 0.49 (43%) in r²SCAN+rVV10, 0.33 (29%) in optB88-vdW and 0.29 (25%) in RPBE. In rev-vdW-DF2, all of them were too strong. RPBE's error is mostly that of NH₃ and two alkanes, which it binds too weakly or not at all. In rev-vdW-DF2, 7 differences between them of over 0.2 eV (0.61 on average) were 25% off, and 100% had the right sign. So rev-vdW-DF2 missed our pass mark (0.2 eV and 25%, with differences under 50% off and 85% right in sign). Trends between faces are barely tested. No measured case had a halogen, a precursor or a large ligand, or was on Mo or a compound.", "That check is of clean faces. Among spectators only two values were checked, water's binding among O on Ru and CO's barrier to burning among O on Rh (with 0.44 of a layer, against the measured 0.5), and the mean absolute error was 0.18 eV (20% of the mean size) in rev-vdW-DF2, 0.33 (37%) in r²SCAN+rVV10, 0.18 (21%) in optB88-vdW and 0.27 (30%) in RPBE. These are too few for a pass.", "A lower arrangement may exist. A fragment that is no step's reactant has seldom had such a start.", "Of 161 random states and tops on covered faces, a search twice as long from another seed found one lower by over 0.1 eV for 29 (18%), by 1.12 eV at most, and only a higher one for 25. It found one for 1 of the 2 that had none.", "In 14 random cases with no spin in the narrower cells, VASP's r²SCAN+rVV10 gave the saddles' heights over their two ends within 0.008 eV of this program's on average (1.0% of their mean size), and 0.04 eV at worst."], "search": "The learned potential PET-MAD relaxed 124 starts, and then 96 changes to the lowest. Some were set aside, as two spectators came within bonding distance (9 starts); a spectator rose out of contact with the slab (7 starts); it bonded to a spectator (1 start). Another learned potential relaxed the lowest again. DFT relaxed 5 of the proposed structures.", "reaction": "0.5 H2(g) → H*", "its_energy_eV": {"covered": {"rev-vdW-DF2": -0.2, "r²SCAN+rVV10": -0.16, "optB88-vdW": -0.31, "RPBE": -0.01, "range": "0.30 eV, 176% of their mean size (0.15 eV without RPBE)", "signs": "too near zero to tell"}, "clean": {"rev-vdW-DF2": 0.06, "r²SCAN+rVV10": 0.05, "optB88-vdW": 0.05, "RPBE": 0.14}}, "rise_from_the_clean_face_eV": {"rev-vdW-DF2": -0.26, "r²SCAN+rVV10": -0.21, "optB88-vdW": -0.36, "RPBE": -0.15, "range": "0.21 eV, 86% of their mean size (0.15 eV without RPBE)", "signs": "agree"}, "in_rev-vdW-DF2": {"bonded": "H to 1 Al", "bonded_on_the_clean_face": "H to 2 Al", "bonds_to_the_slab_Å": {"H1–Al(s)": [1.59]}, "bader_charge_e": -0.68, "work_function_eV": {"the_layer_alone": 4.42, "with_it": 4.74}, "wavenumbers_cm-1": "510 527 1841", "to_the_nearest_spectators_Å": ["H1–H(l) 2.61", "H1–H(l) 2.65", "H1–H(l) 2.65"], "structure_Å": "H1 0.00 0.00 1.44; Al(s) 0.11 -0.58 -0.04; H(l) -1.48 -1.10 -0.41; H(l) 1.03 -2.11 0.20; H(l) 1.57 0.67 -0.59"}, "notes_on_the_results": {"doubts": ["H*, with the layer, moves an atom of the slab by about 1.66 Å, so it doesn't simply lie on the face as that was cut."]}, "run_times": ["a search for a fragment's layers with the learned potential PET-MAD (117 atoms): 1,854 s on 16 vCPUs (AMD EPYC).", "anneals by molecular dynamics, and relaxations with a learned potential, and not DFT (108 atoms): 93 s on one shared H100.", "relaxations with a learned potential, and not DFT, 2 runs (108 to 109 atoms): 1 s each on one shared H100.", "rev-vdW-DF2 relaxation of a slab in our DFT code, 10 runs (108 to 109 atoms): 49 to 281 s each on 16 vCPUs (AMD EPYC, Intel Xeon).", "rev-vdW-DF2 single point on a slab in our DFT code, with a search for lower electronic states, 3 runs (108 to 109 atoms): 40 to 279 s each on 16 vCPUs (AMD EPYC, Intel Xeon).", "a search for a fragment's poses with the learned potential PET-MAD (85 atoms): 38 s on 16 vCPUs (Intel Xeon).", "a search for a fragment's poses among spectators with the learned potential PET-MAD (109 atoms): 556 s on 16 vCPUs (Intel Xeon).", "r²SCAN+rVV10 single point on a slab in our DFT code, with a search for lower electronic states, 2 runs (108 to 109 atoms): 207 to 222 s each on 16 vCPUs (AMD EPYC, Intel Xeon).", "optB88-vdW single point on a slab in our DFT code, with a search for lower electronic states, 2 runs (108 to 109 atoms): 42 to 67 s each on 16 vCPUs (AMD EPYC).", "RPBE single point on a slab in our DFT code, with a search for lower electronic states, 2 runs (108 to 109 atoms): 22 to 56 s each on 16 vCPUs (AMD EPYC, Intel Xeon).", "rev-vdW-DF2 force constants of an adsorbate by finite differences in our DFT code (109 atoms): 172 s on 16 vCPUs (Intel Xeon)."]}